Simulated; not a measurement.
{"formula": "K2MgI2Br2", "space_group": "C2/m", "property": "effective masses", "method": {"name": "r²SCAN+rVV10 without spin–orbit coupling or phonons, as the bare bands' conductivity masses, averaged over each edge's carriers at 300 K", "program": "The DFT code and BoltzTraP2 26.3.1", "known_error": "In our tests against HSE06 with spin–orbit coupling, r²SCAN's mean masses were 8% off for the electrons of 12 semiconductors and 13% off for the holes of nine, which were mostly too light."}, "notes": ["A carrier's mass is the harmonic mean over directions.", "The distance to the next band is the least at one k-point, among the states within 0.1 eV of the edge.", "Spin–orbit coupling on its heavy atoms can change the masses markedly.", "Coordinates of k are in the reciprocal axes of the conventional cell.", "The remaining notes are on the crystal's structure and ground state.", "The gap of a halide in r²SCAN+rVV10 is typically 25 to 35% too narrow, by our tests.", "With spin–orbit coupling a gap in r²SCAN+rVV10 is usually too narrow, so it needn't be nearer the real one than the gap without."], "caution": "Some of these results are doubtful; see the notes after them.", "values": {"electron_mass_mₑ": 0.34, "electron_masses_by_direction_mₑ": {"along b": 0.27, "at 20° from c": 0.35, "at 20° from the normal to the bc plane": 0.42}, "electron_density_of_states_mass_mₑ": 0.33, "effective_density_of_conduction_states_at_300_K_per_cm3": 4.8e+18, "conduction_bottom_at": "Γ", "distance_to_the_next_conduction_band_eV": 1.2, "hole_mass_mₑ": 1.5, "hole_masses_by_direction_mₑ": {"at 2° from c": 0.56, "along b": 8.4, "at 2° from the normal to the bc plane": 16}, "hole_density_of_states_mass_mₑ": 5.1, "effective_density_of_valence_states_at_300_K_per_cm3": 2.9e+20, "valence_top_at": "near k = (1, 0.41, 0)", "distance_to_the_next_valence_band_eV": 0.08}, "structure": {"cell": {"a": 16.064, "b": 4.371, "c": 8.085, "beta": 119.98}, "sites": [["K", "4i", 0.1537, 0, 0.6143], ["Mg", "2a", 0, 0, 0], ["I", "4i", 0.4739, 0, 0.2281], ["Br", "4i", 0.1814, 0, 0.2362]], "relaxed_in": "r²SCAN+rVV10", "starting_structure": "a calculated one from the Alexandria database"}, "ground_state": {"method": "r²SCAN+rVV10", "program": "dft", "energy_above_hull_meV_per_atom": 65, "magnetic_order": "none"}, "notes_on_the_results": {"notes": ["With spin–orbit coupling the valence top is at Γ, so the holes' masses may differ from these."]}, "run_times": {"this_property": ["r²SCAN+rVV10 single point with band energies (7 atoms, 48 k-points, bands at 64 k-points): 17 s on 4 vCPUs (Intel Xeon).", "r²SCAN+rVV10 single point with band energies, 5 runs (7 atoms, 48 k-points): from 6 s (bands at 76 k-points) to 18 s (bands at 320 k-points) on 16 vCPUs (Intel Xeon), summing to 66 s.", "BoltzTraP2, band interpolation and Boltzmann transport (7 atoms, 5 bands, 648 irreducible k-points): 38 s on 4 vCPUs (AMD EPYC).", "Together these used 21 vCPU-minutes."]}}